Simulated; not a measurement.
{"material": "TiN(001) on SrF₂(111) (fluorite structure)", "family": "metal films on oxides and halides", "design": {"metal": "TiN(001)", "substrate": "SrF2(111)"}, "interface": "TiN(001) on SrF₂(111) (fluorite structure)", "metal_structure": "rock salt", "model": "A clean film on a clean face, at 0 K. It is strained to a common cell with at least six of its atoms to a layer, and never to a smaller one or a multiple of that, even where the two lattices match, so it usually meets the face at many different sites. The work of adhesion is the work to part them, or twice the metal's surface energy if that is less. The contact angle follows from it by the Young–Dupré equation.", "method": "r²SCAN+rVV10 with PAW at 450 eV, in the DFT code. The learned potential PET-MAD searched for the face's reconstruction and the film's placing, and DFT relaxed the lowest that it found, with the ceramic's lower half held and the film's outer layers rigid. There is no dipole correction. Each material's crystal and surface energy, and an insulator's band edges, were calculated once beforehand, and aren't among this design's timed runs.", "check_against_measurements": {"summary": "The work of adhesion was compared with published wetting, mostly read at second hand (Harding 1970, Ogino 1973, Li 1992, Gladkikh 2015, and others). Nearly all is of liquid drops, whose works were divided by 0.78, the median ratio of the liquids' measured tensions to the calculated surface energies. On 46 pairs, changes were 0.73 J/m² off, against 0.84 for predicting none, but changes of substrate alone were no better than predicting none, and Fe, Co and Ni on silica came out about 1 J/m² too low. So the least change is supported only for a change of metal. A single contact angle, fitted to all pairs, does better, at 0.60. Pairs that reacted in the laboratory were left out, though some are allowed here, such as Ti on MgO. The angle was not scored, and the height and the barrier are unchecked. Three pairs that were found later, on Y₂O₃ and BaTiO₃, were missed by 0.4 to 0.6 J/m², and leave those figures nearly as they are. Only 16 of the listed crystals were compared, so the rest are unchecked, as are films of Sb, Bi and compounds.", "properties": {"work of adhesion": {"bar": "missed, with an error in a change of 0.73 J/m² where at most 0.45 was allowed, and 73% of signs right where 80% were needed", "least_change_taken_as_resolved": "0.8 J/m²"}}, "failed": {"a work of adhesion's change between two substrates": "an error in a change of 0.68 J/m², against a bar of 0.45 and 0.60 for predicting no change"}}, "warnings": ["The film is perfectly ordered, and none of its elements is let gather at a face. Its contact angle is only formal."], "work_of_adhesion_J_per_m2": 0.48, "work_to_part_J_per_m2": 0.48, "work_to_part_before_sides_relax_J_per_m2": 0.76, "work_to_part_by_PET_MAD_J_per_m2": 0.36, "given_back_as_sides_relax_J_per_m2": {"film": 0.07, "ceramic": 0.21}, "contact_angle_degrees": 137, "metal_surface_energy_J_per_m2": 1.78, "ceramic_surface_energy_mean_of_both_faces_J_per_m2": 0.53, "first_layer_above_highest_ceramic_atom_angstrom": 2.12, "first_layer_to_nearest_ceramic_atom": {"N–F": {"least_angstrom": 2.72, "mean_angstrom": 2.92, "film_atoms": 11, "film_atoms_near_the_least": 10, "near_means_within_angstrom": 0.35}, "N–Sr": {"least_angstrom": 3.17, "mean_angstrom": 3.57, "film_atoms": 11, "film_atoms_near_the_least": 5, "near_means_within_angstrom": 0.35}, "Ti–F": {"least_angstrom": 2.12, "mean_angstrom": 2.94, "film_atoms": 11, "film_atoms_near_the_least": 4, "near_means_within_angstrom": 0.35}, "Ti–Sr": {"least_angstrom": 3.57, "mean_angstrom": 3.73, "film_atoms": 11, "film_atoms_near_the_least": 10, "near_means_within_angstrom": 0.35}}, "in_the_top_angstrom_of_a_cell_of_the_bare_face": "1 F and 1 Sr", "area_angstrom2": 100.7, "film_principal_strains": [0.0631, -0.0355], "angle_as_laid_between_film_shortest_in_plane_bond_and_face_shortest_repeat_degrees": 12.7, "k_mesh": [4, 2, 1], "electron_barrier_with_HSE06_edges_eV": 1.85, "ceramic_HSE06_gap_on_its_mesh_eV": 9.11, "barrier_range_over_the_middle_atoms_eV": 0.42, "barrier_definition": "The bulk's HSE06 conduction edge, lined up on the electrostatic potential at the slab's middle atoms, less the slab's r²SCAN+rVV10 Fermi level. The range is the span of those atoms' line-ups. That span is between single sites of a thin, relaxed slab, and isn't the mean's error. In 173 test designs the innermost atoms alone moved the mean by at most about 0.25 eV.", "bulk_HSE06_and_r2SCAN_edges_seconds_on_16_CPUs": 8, "structure_relaxed_by_PET_MAD": {"cell_angstrom": [[6.113, 3.529, 0.0], [-10.188, 10.588, 0.0], [0.0, 0.0, 28.221]], "elements": ["F", "F", "F", "F", "F", "F", "F", "Sr", "Sr", "Sr", "Sr", "Sr", "Sr", "Sr", "F", "F", "F", "F", "F", "F", "F", "F", "F", "F", "F", "F", "F", "F", "Sr", "Sr", "Sr", "Sr", "Sr", "Sr", "Sr", "F", "F", "F", "F", "F", "F", "F", "F", "F", "F", "F", "F", "F", "F", "Sr", "Sr", "Sr", "Sr", "Sr", "Sr", "Sr", "F", "F", "F", "F", "F", "F", "F", "Ti", "Ti", "Ti", "Ti", "Ti", "Ti", "Ti", "Ti", "Ti", "Ti", "Ti", "N", "N", "N", "N", "N", "N", "N", "N", "N", "N", "N", "Ti", "Ti", "Ti", "Ti", "Ti", "Ti", "Ti", "Ti", "Ti", "Ti", "Ti", "N", "N", "N", "N", "N", "N", "N", "N", "N", "N", "N", "Ti", "Ti", "Ti", "Ti", "Ti", "Ti", "Ti", "Ti", "Ti", "Ti", "Ti", "N", "N", "N", "N", "N", "N", "N", "N", "N", "N", "N", "Ti", "Ti", "Ti", "Ti", "Ti", "Ti", "Ti", "Ti", "Ti", "Ti", "Ti", "N", "N", "N", "N", "N", "N", "N", "N", "N", "N", "N"], "positions_angstrom": [[-8.144, 9.411, 5.5], [0.007, 9.411, 5.5], [-4.069, 9.411, 5.5], [2.044, 5.882, 5.5], [-2.031, 5.882, 5.5], [-6.106, 12.94, 5.5], [0.007, 2.352, 5.5], [-4.071, 11.764, 6.324], [-2.033, 8.235, 6.324], [-6.109, 8.235, 6.324], [0.004, 4.706, 6.324], [-4.071, 4.706, 6.324], [-8.146, 11.764, 6.324], [4.08, 4.706, 6.324], [-6.108, 10.589, 7.172], [-4.07, 7.059, 7.172], [-2.032, 10.589, 7.172], [-2.032, 3.53, 7.172], [0.005, 7.059, 7.172], [-10.183, 10.589, 7.172], [2.043, 3.53, 7.172], [-4.074, 11.764, 8.812], [-2.036, 8.234, 8.812], [-6.111, 8.234, 8.812], [0.002, 4.705, 8.812], [-4.074, 4.705, 8.812], [-8.149, 11.764, 8.812], [4.077, 4.705, 8.812], [-6.113, 10.588, 9.662], [-4.075, 7.059, 9.662], [-2.038, 10.588, 9.662], [-2.038, 3.529, 9.662], [-0.0, 7.059, 9.662], [0.0, 0.0, 9.662], [2.038, 3.529, 9.662], [-8.143, 9.415, 10.569], [0.012, 9.383, 10.568], [-4.06, 9.429, 10.545], [2.013, 5.829, 10.578], [-2.009, 5.901, 10.611], [-6.076, 12.945, 10.572], [-0.067, 2.379, 10.573], [-6.066, 10.505, 12.199], [-4.119, 7.148, 12.175], [-1.994, 10.568, 12.164], [-2.265, 3.581, 12.309], [0.074, 7.117, 12.343], [-3.935, 14.189, 12.25], [2.015, 3.34, 12.235], [-8.077, 9.404, 13.026], [-0.028, 9.427, 13.047], [-4.013, 9.453, 12.979], [1.987, 5.675, 12.979], [-2.062, 5.996, 13.07], [-5.982, 12.896, 13.004], [-0.158, 2.372, 12.985], [-3.947, 11.764, 13.731], [-2.14, 8.361, 14.145], [-6.436, 7.946, 14.255], [-0.12, 4.67, 13.634], [-4.104, 5.602, 14.339], [-7.561, 11.624, 14.3], [4.051, 4.592, 13.794], [1.352, 13.683, 16.55], [-0.473, 11.154, 16.383], [3.768, 12.044, 16.385], [-1.131, 15.233, 16.397], [-2.991, 12.659, 16.543], [-3.471, 16.878, 16.583], [-5.34, 14.319, 16.533], [-5.852, 18.455, 16.561], [-1.619, 19.416, 16.582], [-8.285, 20.024, 16.388], [-4.017, 21.01, 16.558], [1.646, 11.598, 16.327], [-0.214, 8.998, 16.318], [-6.122, 20.525, 16.333], [-0.812, 13.185, 16.386], [3.452, 14.138, 16.346], [-3.255, 14.763, 16.373], [1.035, 15.75, 16.369], [-5.589, 16.402, 16.394], [-1.362, 17.355, 16.378], [-8.011, 17.931, 16.387], [-3.731, 18.948, 16.424], [3.503, 14.112, 18.49], [1.626, 11.543, 18.47], [-0.222, 9.032, 18.467], [1.014, 15.735, 18.513], [-0.802, 13.169, 18.499], [-1.343, 17.311, 18.52], [-3.196, 14.768, 18.514], [-3.754, 18.95, 18.549], [-5.603, 16.377, 18.538], [-6.187, 20.567, 18.492], [-8.013, 18.009, 18.521], [1.343, 13.647, 18.497], [-0.502, 11.094, 18.454], [3.758, 12.048, 18.452], [-1.085, 15.242, 18.474], [-2.937, 12.675, 18.499], [-3.475, 16.858, 18.524], [-5.335, 14.292, 18.504], [-5.882, 18.469, 18.514], [-1.622, 19.426, 18.524], [-8.289, 20.069, 18.463], [-4.03, 21.041, 18.507], [1.34, 13.651, 20.609], [-0.512, 11.085, 20.609], [3.748, 12.047, 20.609], [-1.068, 15.256, 20.609], [-2.92, 12.689, 20.609], [-3.476, 16.86, 20.609], [-5.328, 14.293, 20.609], [-5.884, 18.464, 20.609], [-1.623, 19.427, 20.609], [-8.292, 20.068, 20.609], [-4.032, 21.031, 20.609], [1.618, 11.566, 20.609], [-0.234, 8.999, 20.609], [-6.162, 20.55, 20.609], [-0.79, 13.17, 20.609], [3.471, 14.133, 20.609], [-3.198, 14.774, 20.609], [1.062, 15.737, 20.609], [-5.606, 16.378, 20.609], [-1.346, 17.341, 20.609], [-8.014, 17.983, 20.609], [-3.754, 18.945, 20.609], [3.471, 14.133, 22.722], [1.618, 11.566, 22.722], [-0.234, 8.999, 22.722], [1.062, 15.737, 22.722], [-0.79, 13.17, 22.722], [-1.346, 17.341, 22.722], [-3.198, 14.774, 22.722], [-3.754, 18.945, 22.722], [-5.606, 16.378, 22.722], [-6.162, 20.55, 22.722], [-8.014, 17.983, 22.722], [1.34, 13.651, 22.722], [-0.512, 11.085, 22.722], [3.748, 12.047, 22.722], [-1.068, 15.256, 22.722], [-2.92, 12.689, 22.722], [-3.476, 16.86, 22.722], [-5.328, 14.293, 22.722], [-5.884, 18.464, 22.722], [-1.623, 19.427, 22.722], [-8.292, 20.068, 22.722], [-4.032, 21.031, 22.722]]}, "structure_relaxed_by_DFT": {"cell_angstrom": [[6.113, 3.529, 0.0], [-10.188, 10.588, 0.0], [0.0, 0.0, 28.221]], "elements": ["F", "F", "F", "F", "F", "F", "F", "Sr", "Sr", "Sr", "Sr", "Sr", "Sr", "Sr", "F", "F", "F", "F", "F", "F", "F", "F", "F", "F", "F", "F", "F", "F", "Sr", "Sr", "Sr", "Sr", "Sr", "Sr", "Sr", "F", "F", "F", "F", "F", "F", "F", "F", "F", "F", "F", "F", "F", "F", "Sr", "Sr", "Sr", "Sr", "Sr", "Sr", "Sr", "F", "F", "F", "F", "F", "F", "F", "Ti", "Ti", "Ti", "Ti", "Ti", "Ti", "Ti", "Ti", "Ti", "Ti", "Ti", "N", "N", "N", "N", "N", "N", "N", "N", "N", "N", "N", "Ti", "Ti", "Ti", "Ti", "Ti", "Ti", "Ti", "Ti", "Ti", "Ti", "Ti", "N", "N", "N", "N", "N", "N", "N", "N", "N", "N", "N", "Ti", "Ti", "Ti", "Ti", "Ti", "Ti", "Ti", "Ti", "Ti", "Ti", "Ti", "N", "N", "N", "N", "N", "N", "N", "N", "N", "N", "N", "Ti", "Ti", "Ti", "Ti", "Ti", "Ti", "Ti", "Ti", "Ti", "Ti", "Ti", "N", "N", "N", "N", "N", "N", "N", "N", "N", "N", "N"], "positions_angstrom": [[-8.144, 9.411, 5.5], [0.007, 9.411, 5.5], [-4.069, 9.411, 5.5], [2.044, 5.882, 5.5], [-2.031, 5.882, 5.5], [-6.106, 12.94, 5.5], [0.007, 2.352, 5.5], [-4.071, 11.764, 6.324], [-2.033, 8.235, 6.324], [-6.109, 8.235, 6.324], [0.004, 4.706, 6.324], [-4.071, 4.706, 6.324], [-8.146, 11.764, 6.324], [4.08, 4.706, 6.324], [-6.108, 10.589, 7.172], [-4.07, 7.059, 7.172], [-2.032, 10.589, 7.172], [-2.032, 3.53, 7.172], [0.005, 7.059, 7.172], [-10.183, 10.589, 7.172], [2.043, 3.53, 7.172], [-4.074, 11.764, 8.812], [-2.036, 8.234, 8.812], [-6.111, 8.234, 8.812], [0.002, 4.705, 8.812], [-4.074, 4.705, 8.812], [-8.149, 11.764, 8.812], [4.077, 4.705, 8.812], [-6.113, 10.588, 9.662], [-4.075, 7.059, 9.662], [-2.038, 10.588, 9.662], [-2.038, 3.529, 9.662], [0.0, 7.059, 9.662], [0.0, 0.0, 9.662], [2.038, 3.529, 9.662], [-8.144, 9.406, 10.515], [0.002, 9.393, 10.514], [-4.073, 9.421, 10.501], [2.021, 5.838, 10.514], [-2.009, 5.902, 10.55], [-6.082, 12.947, 10.519], [-0.055, 2.373, 10.529], [-6.092, 10.509, 12.132], [-4.112, 7.13, 12.101], [-2.029, 10.537, 12.132], [-2.242, 3.579, 12.22], [0.078, 7.14, 12.256], [-3.935, 14.185, 12.177], [2.028, 3.371, 12.163], [-8.08, 9.399, 13.038], [-0.058, 9.43, 13.075], [-4.09, 9.399, 13.016], [2.002, 5.719, 12.966], [-2.057, 6.006, 13.07], [-5.997, 12.892, 13.007], [-0.102, 2.352, 13.006], [-3.978, 11.746, 13.608], [-2.142, 8.344, 14.015], [-6.267, 8.079, 14.046], [-0.093, 4.683, 13.462], [-4.101, 5.55, 14.217], [-7.678, 11.646, 14.142], [4.065, 4.61, 13.656], [1.343, 13.69, 16.448], [-0.458, 11.152, 16.31], [3.765, 12.042, 16.306], [-1.139, 15.233, 16.321], [-2.987, 12.659, 16.445], [-3.467, 16.882, 16.486], [-5.341, 14.322, 16.438], [-5.852, 18.447, 16.464], [-1.612, 19.415, 16.484], [-8.267, 20.024, 16.308], [-4.008, 21.013, 16.444], [1.649, 11.597, 16.254], [-0.205, 9.001, 16.216], [-6.121, 20.519, 16.235], [-0.811, 13.185, 16.286], [3.456, 14.144, 16.249], [-3.252, 14.762, 16.295], [1.036, 15.748, 16.276], [-5.588, 16.397, 16.299], [-1.364, 17.352, 16.282], [-8.0, 17.936, 16.308], [-3.731, 18.943, 16.332], [3.514, 14.111, 18.396], [1.628, 11.544, 18.382], [-0.219, 9.027, 18.378], [1.004, 15.738, 18.419], [-0.8, 13.168, 18.406], [-1.338, 17.311, 18.442], [-3.18, 14.77, 18.429], [-3.745, 18.953, 18.451], [-5.606, 16.369, 18.452], [-6.18, 20.575, 18.406], [-8.009, 18.014, 18.433], [1.345, 13.65, 18.398], [-0.497, 11.097, 18.361], [3.759, 12.051, 18.36], [-1.084, 15.241, 18.383], [-2.937, 12.673, 18.402], [-3.475, 16.86, 18.427], [-5.327, 14.293, 18.408], [-5.875, 18.471, 18.415], [-1.621, 19.428, 18.424], [-8.287, 20.071, 18.374], [-4.027, 21.04, 18.398], [1.342, 13.651, 20.51], [-0.51, 11.084, 20.51], [3.75, 12.047, 20.51], [-1.066, 15.256, 20.51], [-2.918, 12.689, 20.51], [-3.474, 16.86, 20.51], [-5.326, 14.293, 20.51], [-5.882, 18.464, 20.51], [-1.622, 19.426, 20.51], [-8.29, 20.068, 20.51], [-4.03, 21.031, 20.51], [1.62, 11.566, 20.51], [-0.232, 8.999, 20.51], [-6.16, 20.549, 20.51], [-0.788, 13.17, 20.51], [3.472, 14.132, 20.51], [-3.196, 14.774, 20.51], [1.064, 15.737, 20.51], [-5.604, 16.378, 20.51], [-1.344, 17.341, 20.51], [-8.012, 17.983, 20.51], [-3.752, 18.945, 20.51], [3.472, 14.132, 22.623], [1.62, 11.566, 22.623], [-0.232, 8.999, 22.623], [1.064, 15.737, 22.623], [-0.788, 13.17, 22.623], [-1.344, 17.341, 22.623], [-3.196, 14.774, 22.623], [-3.752, 18.945, 22.623], [-5.604, 16.378, 22.623], [-6.16, 20.549, 22.623], [-8.012, 17.983, 22.623], [1.342, 13.651, 22.623], [-0.51, 11.084, 22.623], [3.75, 12.047, 22.623], [-1.066, 15.256, 22.623], [-2.918, 12.689, 22.623], [-3.474, 16.86, 22.623], [-5.326, 14.293, 22.623], [-5.882, 18.464, 22.623], [-1.622, 19.426, 22.623], [-8.29, 20.068, 22.623], [-4.03, 21.031, 22.623]]}, "notes_on_the_results": {"warnings": ["The ceramic's top, from which the height is taken, is at its highest F, and 0.41 Å above the bare face's. Of the atoms in its outer 1 Å, 4 of 7 F have risen by 0.22 to 0.44 Å and 3 of 7 F have sunk by 0.14 to 0.35 Å. The rest have kept their heights within 0.1 Å."]}, "run_times": ["search of a film's placings with PET-MAD (151 atoms): 129 s on 16 vCPUs (AMD EPYC).", "r²SCAN+rVV10 relaxation of a slab, 5 runs (63 to 151 atoms): 45 to 402 s each on 16 vCPUs (AMD EPYC, Intel Xeon).", "r²SCAN+rVV10 levels of a slab (151 atoms): 85 s on 16 vCPUs (AMD EPYC)."]}